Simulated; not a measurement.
{"formula": "Ni9Ga2Te", "space_group": "P4/mmm", "property": "optical response and colour of a metal", "method": {"name": "r²SCAN", "program": "dft", "known_error": "In our tests on 21 metals, its reflectance near 633 nm missed the measured one by 4 percentage points in the median, but by 19 to 28 in copper, TiN and AuAl₂, and in an earlier test by 38 in VN."}, "notes": ["The spectrum is that of independent particles, without local fields or spin–orbit coupling. The free electrons' damping isn't calculated, but taken as 0.1 eV. The transitions between bands are smeared by 0.1 eV, and their lifetimes, which would smooth peaks and dips, are left out.", "A reflectance is a flat surface's at normal incidence, and the colour is that of its mirror reflection in daylight. They and ε are means over polarisations. The film is free-standing and has that mean ε, and the sunlight is AM1.5G. The sphere is far smaller than the wavelength, and a value for a range is a mean over photon energy.", "These are the figures of the magnetic order that is given, and can change much with that order. The plasma energy and colour can be far off if the moments are false.", "The lowest plasmon is taken as the first energy at which ε₁ rises through zero with an ε₂ under 2, or under 5 if that zero is sharp. The strongest peak of energy loss can lie far higher. Over 8 eV ε₁ often grazes zero, so the plasmon can be many eV wide, and another zero could have counted. Its energy hasn't been tested against measurement."], "caution": "The crystal's structure or ground state is in some doubt; see the notes after the results.", "structure": {"cell": {"a": 3.606, "c": 10.735}, "sites": [["Ni", "1a", 0, 0, 0], ["Ni", "2e", 0, 0.5, 0.5], ["Ni", "2g", 0, 0, 0.3382], ["Ni", "4i", 0, 0.5, 0.1777], ["Ga", "2h", 0.5, 0.5, 0.3413], ["Te", "1c", 0.5, 0.5, 0]], "relaxed_in": "r²SCAN", "starting_structure": "a calculated one from the Alexandria database"}, "values": {"unscreened_plasma_energy_of_free_electrons_eV": 2.59, "least_unscreened_plasma_energy_over_polarisations_eV": 1.49, "polarisation_of_plasmon_and_onset": "across c", "lowest_plasmon_eV": 17.63, "interband_onset_eV": null, "reflectance_percent": {"450 nm": 57, "550 nm": 66, "633 nm": 68, "650 nm": 68}, "permittivity_at_633_nm": {"ε1": -13, "ε2": 27}, "interband_ε2": {"0.5 eV": 45, "0.75 eV": 59, "1 eV": 73, "1.25 eV": 60, "1.5 eV": 43, "2 eV": 25, "3 eV": 9.2, "5 eV": 8.2}, "plasmonic_quality_−ε1/ε2_at_633_nm": 0.48, "colour_CIELAB": {"L*": 85, "a*": -2, "b*": 8, "C*": 8}, "sunlight_absorbed_by_an_opaque_piece_percent": 35, "daylight_through_a_10_nm_film_percent": 21, "width_of_hyperbolic_range_eV": 0.0, "absorption_of_a_small_sphere_in_water_um2_per_um3": {"400 to 700 nm": 18, "700 to 1350 nm": 3.0}, "mean_interband_ε2_from_800_to_2500_nm": 59}, "ground_state": {"method": "r²SCAN", "program": "dft", "energy_above_hull_meV_per_atom": 73, "magnetic_order": "ferromagnetic", "kind_of_order_is_decided_in_this_method": false}, "notes_on_the_results": {"notes": ["The free electrons' plasma energy is 2.59 eV (3.0 across c and 1.5 along c). The plasmon is given for light polarised across c, where the crystal conducts best. That polarisation's ε₁ first rises through zero at 0.38 eV, but with an ε₂ of 52 that is too damped to count as a plasmon. The lowest zero that is sharp, or has little loss, is the plasmon at 17.63 eV.", "Up to 8 eV, the mean ε₂ of the transitions between bands has local peaks of 74 at 1.0 eV and 10 at 4.1 eV. For light polarised across c, the ε₂ of the transitions between bands is already over 1 at 0.3 eV, the lowest energy that is looked at, so no onset is given. A clear window, in which it stays under 1 just above the plasmon, is looked for only where the plasmon lies under 5 eV.", "Between 0.5 and 5 eV, a small sphere of it in water absorbs with its most prominent peak at 3.31 eV, where its cross-section for each volume is 41 μm² per μm³ and ε is −1.2 + 8.1i. By 5 eV that cross-section has risen further, to 55. The sphere's plasmon needs ε₁ near −3.5 and a small ε₂.", "From 4.90 eV to 5.24 eV, ε₁ is negative for one polarisation and positive for another, and that is the widest of several such stretches. But to count as hyperbolic it has to be larger in size than ε₂ in both, and no such range is 0.05 eV wide. Within that stretch it comes nearest at 5.04 eV, where ε is 0.28 + 8.0i across c and −0.65 + 8.7i along c.", "The remaining notes are on the crystal's structure and ground state.", "The magnetic order is undecided, since the lowest states are too close to rank with confidence. DFT often gives a metal weak moments that the real one lacks, so this one's may not be real."]}, "run_times": {"this_property": ["r²SCAN single point with independent-particle optics (12 atoms, 784 k-points, 196-point k-mesh for the optics, 197 bands, k·p interpolation between the k-points, spin-polarised): 79 s on 16 vCPUs (AMD EPYC)."]}}